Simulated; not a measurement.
{"fragment": "SiFCH3", "formula": "SiCH3F", "face": "Ir(111)", "about": "Part of a network of reactions for the thermal atomic layer deposition of Ir on itself. The slab was cut from the crystal at rev-vdW-DF2's lattice (a = 3.859 Å), and is 11.1 Å thick, with its lowest 67% of atoms held. In rev-vdW-DF2's tests of this slab with Cl, CO and an adatom, a finer k-mesh than the energies' moved an energy of adsorption by up to 0.02 eV (1.0%), a wider cell (where the site was the same) by 0.05 eV (2.3%), and more held layers by 0.06 eV (2.9%), where the percentages are of those energies' mean size.", "method": "Plane-wave PAW DFT. rev-vdW-DF2 made the structures and vibrations, from starts that learned potentials proposed, and r²SCAN+rVV10, optB88-vdW and RPBE are single points on those structures. optB88-vdW is close kin to rev-vdW-DF2, so their agreement shows little, and RPBE has no dispersion, so it binds large fragments too weakly. A star marks what is adsorbed. Each fragment is alone in its cell on a clean face, where a film that grows is crowded and rough. Energies are electronic, with no zero-point energy unless they say so. The slab is Ir96, with its lowest 64 atoms held, in a cell of 1.03 nm² by 27.5 Å, with a dipole correction. Its k-mesh is 2×2 shifted for structures and 3×3 shifted for energies, which are extrapolated from a Gaussian smearing of 0.2 eV. Each energy had a search for lower electronic states. rev-vdW-DF2's also tested for a magnet, and the other methods have spin only where it found one. Free molecules and solids were relaxed in rev-vdW-DF2 too, in cells and meshes of their own, and each method has one cutoff for them and the slab. Atoms count as bonded within 1.22 times the sum of their covalent radii plus 0.1 Å, and hollows of different stacking aren't told apart. Wavenumbers are with the slab held still, so by the reduced mass the stretch of a bond to one of its atoms is too low, by up to about half where that atom is much the lighter.", "search": "The learned potential PET-MAD relaxed 112 starts, which were made by docking it at random sites. It then tried 64 changes to the lowest. Another learned potential relaxed 144 more starts. DFT relaxed 2 of the proposed structures.", "known_errors": ["Against 9 binding energies of H, O and small molecules on Ru, Rh and Ir, derived from measurements, the mean absolute error was 0.33 eV (29% of the mean size) in rev-vdW-DF2, 0.49 (43%) in r²SCAN+rVV10, 0.33 (29%) in optB88-vdW and 0.29 (25%) in RPBE. In rev-vdW-DF2, all of them were too strong. RPBE's error is mostly that of NH₃ and two alkanes, which it binds too weakly or not at all. In rev-vdW-DF2, 7 differences between them of over 0.2 eV (0.61 on average) were 25% off, and 100% had the right sign. So rev-vdW-DF2 missed our pass mark (0.2 eV and 25%, with differences under 50% off and 85% right in sign). Trends between faces are barely tested. No measured case had a halogen, a precursor or a large ligand, or was on Mo or a compound.", "A random 75 early fragments were searched again, about three times as hard and from another seed. In rev-vdW-DF2 that found a state over 0.1 eV lower (3% of a mean formation energy) in 6 of them, by at most 0.8 eV. The larger ones among them had had about 50 to 65 starts on PET-MAD, where later ones have 112."], "formation_energy_eV": {"reaction": "CH4(g) + SiH4(g) + HF(g) → SiFCH3* + 3 H2(g)", "rev-vdW-DF2": -2.92, "r²SCAN+rVV10": -3.22, "optB88-vdW": -2.92, "RPBE": -2.08, "range": "1.14 eV, 41% of their mean size (0.30 eV without RPBE)", "signs": "agree"}, "in_rev-vdW-DF2": {"bonded": "Si to 2 Ir", "bonds_to_the_slab_Å": {"Si5–Ir(s)": [2.37, 2.37]}, "own_bonds_Å": {"C1–H2": 1.1, "C1–H3": 1.1, "C1–H4": 1.1, "C1–Si5": 1.87, "Si5–F6": 1.63}, "bader_charge_e": 0.82, "bader_charges_e": {"C1": -0.72, "H2": 0.03, "H3": 0.04, "H4": 0.04, "Si5": 2.3, "F6": -0.86}, "work_function_eV": {"clean": 5.75, "with_it": 5.5}, "d_band_centre_of_the_bonded_atoms_when_clean_eV": -2.13, "largest_move_of_a_slab_atom_Å": 0.1, "wavenumbers_cm-1": "53 93 108 130 156 203 241 339 693 722 750 809 1220 1380 1382 2932 3014 3018", "structure_Å": "C1 0.00 0.00 3.31; H2 0.01 1.00 2.86; H3 0.89 -0.11 3.95; H4 -0.90 -0.10 3.94; Si5 0.00 -1.34 2.01; F6 0.00 -2.71 2.90; Ir(s) -1.40 -1.33 0.10; Ir(s) 1.40 -1.34 0.10"}, "run_times": ["a search for a fragment's poses with the learned potential PET-MAD (102 atoms): 728 s on 16 vCPUs (AMD EPYC).", "relaxations with a learned potential, and not DFT (102 atoms): 15 s on one shared H100.", "rev-vdW-DF2 relaxation of a slab, 3 runs (96 to 102 atoms): 58 to 522 s each on 16 vCPUs (AMD EPYC).", "rev-vdW-DF2 single point on a slab, with a search for lower electronic states, 3 runs (96 to 102 atoms): 30 to 616 s each on 16 vCPUs (AMD EPYC).", "r²SCAN+rVV10 single point on a slab, with a search for lower electronic states, 2 runs (96 to 102 atoms): 206 to 311 s each on 16 vCPUs (AMD EPYC).", "optB88-vdW single point on a slab, with a search for lower electronic states, 2 runs (96 to 102 atoms): 52 to 115 s each on 16 vCPUs (AMD EPYC, Intel Xeon).", "RPBE single point on a slab, with a search for lower electronic states, 2 runs (96 to 102 atoms): 39 to 69 s each on 16 vCPUs (AMD EPYC).", "rev-vdW-DF2 force constants of an adsorbate by finite differences in the DFT code (102 atoms): 1,318 s on 16 vCPUs (Intel Xeon)."]}